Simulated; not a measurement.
{"formula": "Zr4GaGe7", "space_group": "I-4m2", "property": "relaxed structure and formation energy", "method": {"name": "r²SCAN", "program": "dft", "known_error": "On alloys and other crystals with few anions or none in our tests, it missed measured formation enthalpies by 0.05 eV per atom and volumes by 1.5% on average. Its competing phases and elements may have used any of our builds. Put on one zero, their energies agreed within 0.13 meV per atom in nine of ten, but about one magnetic run in fifty ended in another state."}, "notes": ["A learned potential took the relaxation's first steps, and DFT finished it. No distortion of lower symmetry was looked for, except any that an order of spins or orbitals brings, so the crystal may be unstable against one.", "The hull is built from a list of measured and predicted phases of these elements, in the same method. Most of those were relaxed by a learned potential and then loosely by DFT, which in a few left the potential's cell as it was.", "In our tests the cohesive energies of 22 transition metals missed by 0.4 eV per atom on average, and a compound carries its elements' errors in proportion.", "The states at the Fermi level are averaged over about 0.1 eV.", "A label such as Zr1 counts that element's sites, in the structure's order.", "The formation energy is relative to ω-Zr (lower in r²SCAN than its usual form), α-Ga and diamond Ge.", "Our list of phases has no other structure of this formula, so none was compared."], "structure": {"cell": {"a": 3.796, "c": 30.21}, "sites": [["Zr", "4e", 0, 0, 0.1778], ["Zr", "4f", 0, 0.5, 0.0736], ["Ga", "2a", 0, 0, 0], ["Ge", "2b", 0, 0, 0.5], ["Ge", "2c", 0, 0.5, 0.25], ["Ge", "2d", 0, 0.5, 0.75], ["Ge", "4e", 0, 0, 0.3471], ["Ge", "4f", 0, 0.5, 0.5934]], "relaxed_in": "r²SCAN", "before_relaxation": {"source": "a calculated one, made by putting other elements into a structure from the Materials Project or the Crystallography Open Database and relaxing it with the learned potential PET-OMat", "space_group": "I-4m2", "cell": {"a": 3.864, "c": 29.73}, "sites": [["Zr", "4e", 0, 0, 0.177], ["Zr", "4f", 0, 0.5, 0.0745], ["Ga", "2a", 0, 0, 0], ["Ge", "2b", 0, 0, 0.5], ["Ge", "2c", 0, 0.5, 0.25], ["Ge", "2d", 0, 0.5, 0.75], ["Ge", "4e", 0, 0, 0.3459], ["Ge", "4f", 0, 0.5, 0.5924]]}}, "values": {"formation_energy_eV_per_atom": -0.637, "energy_above_hull_meV_per_atom": 0, "cohesive_energy_eV_per_atom": 5.03, "band_gap_eV": 0.0, "states_at_fermi_level_per_eV_per_atom": 0.23, "unenhanced_sommerfeld_coefficient_mJ_per_K2_per_mol_of_atoms": 0.55, "density_g_per_cm3": 7.2, "volume_Å3_per_atom": 18.13, "magnetic_order": "none", "dimensions_of_bonding": 3, "is_polar": false, "nearest_neighbours_Å": {"Ge–Ge": 2.61, "Ga–Ge": 2.68, "Zr–Ge": 2.75}, "neighbours": {"Zr1": "10 Ge (4 at 2.79, 4 at 2.89 and 2 at 3.18 Å) and 2 Zr at 3.67 Å", "Zr2": "8 Ge (4 at 2.75, 2 at 2.92 and 2 at 3.06 Å), 2 Ga at 2.92 Å and 2 Zr at 3.67 Å", "Ga": "4 Ge at 2.68 Å and 4 Zr at 2.92 Å", "Ge1": "4 Ga at 2.68 Å and 4 Zr at 2.92 Å", "Ge2 and Ge3": "4 Ge at 2.68 Å and 4 Zr at 2.89 Å", "Ge4": "2 Ge at 2.61 Å and 6 Zr (4 at 2.79 and 2 at 3.06 Å)", "Ge5": "2 Ge at 2.61 Å and 6 Zr (4 at 2.75 and 2 at 3.18 Å)"}, "shortest_distances_of_other_pairs_Å": {"Ga–Ga": 3.8}, "lowest_mixture_of_other_formulas": [{"formula": "ZrGe2", "space_group": "Cmcm", "share_of_atoms": 0.5, "formation_energy_eV_per_atom": -0.625, "structure_is_from": "the Materials Project"}, {"formula": "Zr2GaGe3", "space_group": "Amm2", "share_of_atoms": 0.5, "formation_energy_eV_per_atom": -0.638, "structure_is_by_analogy": true}], "energy_above_that_mixture_meV_per_atom": -6}, "notes_on_the_results": {"notes": ["The relaxed crystal is itself among the listed phases, one built by analogy with a form of Ti₄AlGe₇.", "No lower state came from starting with parallel spins."]}, "run_times": {"relaxation_and_ground_state": ["The learned potential PET-MAD, first guess at the structure, which DFT may not use (12 atoms): 11 s on 4 vCPUs (Intel Xeon).", "r²SCAN single point, 5 runs (12 atoms): from 13 s (243 k-points, light settings) to 25 s (243 k-points, spin-polarised, light settings) on 4 vCPUs (AMD EPYC), summing to 1.7 min.", "r²SCAN relaxation (12 atoms, 200 k-points, 6 steps): 14 s on 16 vCPUs (AMD EPYC).", "r²SCAN single point with band energies (12 atoms, 256 k-points, bands at 119 k-points): 17 s on 16 vCPUs (AMD EPYC).", "Together these used 16 vCPU-minutes."]}}